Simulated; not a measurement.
{"formula": "SrYIn", "space_group": "I4/mmm", "property": "electric field gradients and quadrupole couplings", "method": {"name": "r²SCAN", "program": "dft", "known_error": "In our tests on 74 crystals, 83 quadrupole couplings of various elements lay typically 10% from the measured ones, and within 25% four times in five, though small ones can be far off."}, "notes": ["The gradients are for atoms at rest. Vzz is the tensor's principal value of largest size. A coupling is the size of eQVzz/h, for the isotope's tabulated quadrupole moment Q (Stone, IAEA, INDC(NDS)-0833, 2021).", "Spin–orbit coupling is left out, which can move the gradients at and beside In. In our tests it moved some heavy elements' by next to nothing, and Bi's in Bi₂Se₃ by over half."], "caution": "Some of these results are doubtful; see the notes after them.", "structure": {"cell": {"a": 5.196, "c": 15.947}, "sites": [["Sr", "4e", 0, 0, 0.1766], ["Y", "4c", 0, 0.5, 0], ["In", "4e", 0, 0, 0.3874]], "relaxed_in": "r²SCAN", "starting_structure": "a calculated one from the Alexandria database"}, "values": {"sites": {"Sr": {"Vzz_1e21_V_per_m2": -0.01}, "Y": {"Vzz_1e21_V_per_m2": -8.4, "asymmetry": 0.04}, "In": {"Vzz_1e21_V_per_m2": 16.7, "asymmetry": 0.0, "Vzz_axis": "along c (towards a neighbouring Sr)", "isotope": "115In", "quadrupole_coupling_size_MHz": 312, "highest_NQR_line_MHz": 52.0}}}, "ground_state": {"method": "r²SCAN", "program": "dft", "energy_above_hull_meV_per_atom": 63, "magnetic_order": "none"}, "notes_on_the_results": {"notes": ["By Löwdin's projections, In's p orbital along the axis of Vzz holds 0.70 electrons, and the two across it 0.98 each on average. These counts move charge from anions to cations, so they compare only between sites with like neighbours, and to about 0.03 electron. In our tests such counts followed large changes of a gradient, but not always those of about 10%.", "At Sr and Y, a coarser mesh of k-points may change the gradient by up to a quarter, or by 0.04 × 10²¹ V/m² where it is small.", "At Sr the asymmetry comes out as 0.00, and 87Sr's coupling and highest NQR line as 0.051 and 0.008 MHz. Only Vzz is given as a value, and it shows only that the gradient is near zero, since in a metal so small a one may be mostly the k-mesh's noise."]}, "run_times": {"this_property": ["r²SCAN single point with electric field gradients (6 atoms, 1,944 k-points): 7 s on 16 vCPUs (AMD EPYC).", "r²SCAN single point with electric field gradients (6 atoms, 864 k-points): 22 s on 4 vCPUs (Intel Xeon).", "r²SCAN single point (6 atoms, 392 k-points): 19 s on 4 vCPUs (Intel Xeon).", "Together these used 4.6 vCPU-minutes."]}}